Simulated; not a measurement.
{"formula": "BaRuVO6", "space_group": "P312", "property": "Mössbauer parameters", "of": {"nucleus": "99Ru"}, "method": {"name": "r²SCAN", "program": "dft", "known_error": "In our tests its isomer shifts missed 11 measured ones by 0.06 mm/s on average, of a range of 1.9."}, "notes": ["The parameters are for atoms at rest. Velocities are for the γ ray of 89.4 keV. The coupling is eQVzz, for the excited level's tabulated quadrupole moment Q of +231 mb (Stone, IAEA, INDC(NDS)-0833, 2021).", "The hyperfine field rests on the calculated magnetic order, leaves out its orbital and dipolar parts, which can be as large, and isn't given as a value. In our tests on two oxides, with parallel spins, it was 0.9 and 2.9 times the measured one.", "The isomer shift is against Ru metal, from the density at the nucleus by a straight line that is fitted to the measured shifts of 11 sites. Four of those are complex ions, which we calculated in salts of our own choice. We haven't compared this nucleus's calculated couplings with measured ones.", "The gradients are those of the magnetic state, whose order, uneven filling of the orbitals or slight distortion can give a site a gradient or an asymmetry that the structure's symmetry forbids.", "The gradient at Ru depends on how its open d shell is filled, which spin–orbit coupling, left out here, can change. In our tests on four salts of Fe with nearly degenerate d orbitals, the splittings were mostly 1.6 to 3 times too large.", "The remaining notes are on the crystal's structure and ground state.", "r²SCAN can choose the wrong magnetic order, or give one to a crystal that really has none."], "caution": "The crystal's structure or ground state is in some doubt; see the notes after the results.", "structure": {"cell": {"a": 5.124, "c": 5.697}, "sites": [["Ba", "1a", 0, 0, 0], ["Ru", "1d", "1/3", "2/3", 0.5], ["V", "1f", "2/3", "1/3", 0.5], ["O", "6l", 0.3969, 0.009, 0.312]], "relaxed_in": "r²SCAN", "starting_structure": "a calculated one from the Alexandria database"}, "values": {"sites": {"Ru": {"isomer_shift_mm_per_s": 0.06, "quadrupole_coupling_mm_per_s": 0.11, "Vzz_1e21_V_per_m2": 1.44, "asymmetry": 0.05, "Vzz_axis": "along c", "contact_hyperfine_field_T": null}}}, "ground_state": {"method": "r²SCAN", "program": "dft", "energy_above_hull_meV_per_atom": 83, "magnetic_order": "antiferromagnetic"}, "notes_on_the_results": {"notes": ["At Ru the calculation gives a contact hyperfine field of size 48.2 T.", "By Löwdin's projections, Ru's d orbitals hold 5.93 electrons, and dxy + dx²−y² − (dxz + dyz)/2 − dz² is +0.05, with z along the axis of Vzz. These counts move charge from anions to cations, so they compare only between sites with like neighbours, and to about 0.03 electron. A positive imbalance makes Vzz more positive, but uneven p orbitals, which aren't counted, often outweigh it.", "The remaining notes are on the crystal's structure and ground state.", "A non-collinear magnetic order, of which none was calculated, is likely to be lower.", "Without a U, the gap in r²SCAN of a compound with moments on an open d shell can be several times too narrow.", "The ground state leaves out spin–orbit coupling, which is strong on Ru, and can change or remove the moments, and with them the order and any gap."]}, "run_times": {"this_property": ["r²SCAN single point with electric field gradients (18 atoms, 150 k-points, spin-polarised): 30 s on 16 vCPUs (AMD EPYC).", "r²SCAN single point (18 atoms, 150 k-points, spin-polarised): 32 s on 16 vCPUs (AMD EPYC).", "Together these used 17 vCPU-minutes."]}}